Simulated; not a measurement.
{"formula": "Y6Ge2SiTe3", "space_group": "C2/m", "property": "relaxed structure and formation energy", "method": {"name": "r²SCAN+rVV10", "program": "dft"}, "notes": ["A learned potential took the relaxation's first steps, and DFT finished it. No distortion of lower symmetry was looked for, except any that an order of spins or orbitals brings, so the crystal may be unstable against one.", "The values with spin–orbit coupling rest on a further run, with no atom moved. All the others leave it out.", "The hull is built from a list of measured and predicted phases of these elements, in the same method. Most of those were relaxed by a learned potential and then loosely by DFT, which in a few left the potential's cell as it was.", "In our tests the cohesive energies of 22 transition metals missed by 0.4 eV per atom on average, and a compound carries its elements' errors in proportion.", "The states at the Fermi level are averaged over about 0.1 eV.", "A label such as Y1 counts that element's sites, in the structure's order.", "Our list of phases has no other structure of this formula, so none was compared."], "values": {"formation_energy_eV_per_atom": -1.39, "energy_above_hull_meV_per_atom": 6, "cohesive_energy_eV_per_atom": 5.27, "band_gap_eV": 0.0, "states_at_fermi_level_per_eV_per_atom": 0.11, "unenhanced_sommerfeld_coefficient_mJ_per_K2_per_mol_of_atoms": 0.26, "density_g_per_cm3": 5.51, "volume_Å3_per_atom": 27.37, "magnetic_order": "none", "formation_energy_with_spin_orbit_eV_per_atom": -1.386, "band_gap_with_spin_orbit_eV": 0.0, "states_at_fermi_level_with_spin_orbit_per_eV_per_atom": 0.11, "dimensions_of_bonding": 3, "is_polar": false, "nearest_neighbours_Å": {"Y–Si": 2.88, "Y–Ge": 2.89, "Y–Te": 3.15}, "neighbours": {"Y1": "1 Si at 2.88 Å, 2 Ge at 2.89 Å and 3 Te at 3.15 Å", "Y2": "3 Ge at 2.89 Å and 3 Te at 3.15 Å", "Y3": "2 Si at 2.89 Å, 1 Ge at 2.89 Å and 3 Te at 3.15 Å", "Ge": "6 Y at 2.89 Å [octahedron, angles 86 to 94°]", "Si": "6 Y (2 at 2.88 and 4 at 2.89 Å) [octahedron, angles 86 to 94°]", "Te1 and Te2": "6 Y at 3.15 Å [TeY₆ octahedron, angles 84 to 96°]"}, "shortest_distances_of_other_pairs_Å": {"Y–Y": 3.94}, "lowest_mixture_of_other_formulas": [{"formula": "Y2GeTe", "space_group": "R-3m", "share_of_atoms": 0.667, "formation_energy_eV_per_atom": -1.43, "structure_is_from": "Alexandria"}, {"formula": "Y3SiTe2", "space_group": "Fddd", "share_of_atoms": 0.25, "formation_energy_eV_per_atom": -1.46, "structure_is_by_analogy": true}, {"formula": "YSi", "space_group": "Cmcm", "share_of_atoms": 0.083, "formation_energy_eV_per_atom": -0.925, "structure_is_from": "the Materials Project"}], "energy_above_that_mixture_meV_per_atom": 6}, "structure": {"cell": {"a": 18.691, "b": 4.225, "c": 8.598, "beta": 104.69}, "sites": [["Y", "4i", 0.1594, 0, 0.1], ["Y", "4i", 0.1734, 0, 0.5662], ["Y", "4i", 0.4933, 0, 0.7677], ["Ge", "4i", 0.3334, 0, 0.6668], ["Si", "2a", 0, 0, 0], ["Te", "2c", 0, 0, 0.5], ["Te", "4i", 0.3332, 0, 0.1667]], "relaxed_in": "r²SCAN+rVV10", "before_relaxation": {"source": "a calculated one from the Alexandria database", "space_group": "C2/m", "cell": {"a": 18.759, "b": 4.244, "c": 8.629, "beta": 104.75}, "sites": [["Y", "4i", 0.1592, 0, 0.0989], ["Y", "4i", 0.1731, 0, 0.5665], ["Y", "4i", 0.4937, 0, 0.7684], ["Ge", "4i", 0.3334, 0, 0.6671], ["Si", "2a", 0, 0, 0], ["Te", "2c", 0, 0, 0.5], ["Te", "4i", 0.3331, 0, 0.1667]]}}, "notes_on_the_results": {"notes": ["Through its 3 Te, each Y shares edges with 3 Y, and corners with 9 Y (Y–Te–Y 84 to 180°). That count leaves out Ge and Si.", "The formation energy is relative to hcp Y (ferromagnetic in r²SCAN+rVV10, unlike the real metal; the moments lower that metal by about 40 meV per Y atom), diamond Ge, diamond Si and trigonal Te.", "No lower state came from starting with parallel spins."], "on_the_method": {"known_error": "On compounds with a large volume per atom in our tests, it missed measured formation enthalpies by 0.06 eV per atom and volumes by 1.7% on average. Its competing phases and elements may have used any of our builds. Put on one zero, their energies agreed within 0.13 meV per atom in nine of ten, but about one magnetic run in fifty ended in another state."}}, "run_times": {"relaxation_and_ground_state": ["The learned potential PET-MAD, first guess at the structure, which DFT may not use (12 atoms): 16 s on 4 vCPUs (AMD EPYC).", "r²SCAN+rVV10 single point (12 atoms, 36 k-points, spin-polarised): 23 s on 4 vCPUs (AMD EPYC).", "r²SCAN+rVV10 single point, 4 runs (12 atoms): from 8 s (108 k-points, light settings) to 15 s (288 k-points) on 16 vCPUs (AMD EPYC), summing to 44 s.", "r²SCAN+rVV10 relaxation (12 atoms, 135 k-points, 5 steps): 17 s on 16 vCPUs (AMD EPYC).", "r²SCAN+rVV10 single point with band energies (12 atoms, 135 k-points, bands at 204 k-points): 19 s on 16 vCPUs (AMD EPYC).", "r²SCAN+rVV10 single point with density of states (12 atoms, 80 k-points, 640-point k-mesh for the density of states): 19 s on 16 vCPUs (AMD EPYC).", "r²SCAN+rVV10+SOC single point with density of states (12 atoms, 80 k-points, 640-point k-mesh for the density of states): 63 s on 16 vCPUs (AMD EPYC).", "Together these used 46 vCPU-minutes."]}}